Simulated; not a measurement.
{"material": "LaC₂ on AlGaN₂(0001)", "family": "contacts to nitride semiconductors", "design": {"semiconductor": "AlGaN2", "face": "(0001)", "contact": "LaC2"}, "name": "LaC₂ on AlGaN₂(0001)", "semiconductor": "AlGaN2", "semiconductor_face": "(0001)", "contact": "LaC2", "contact_structure": "relaxed from COD 4124622", "contact_space_group": "I4/mmm", "spin": "none, so any magnetic order is left out", "terminating_element": null, "segregated_element": null, "method": "Periodic cells of alternating semiconductor and contact, each with two interfaces and its own orientation of the contact, which takes the strain. The learned potential PET-MAD chose each cell's endings and arrangement. Our DFT code then relaxed all but the semiconductor's middle in r²SCAN (PAW, 480 eV). A barrier joins r²SCAN's Fermi level to the bulk's HSE06 band edges through the electrostatic potential in that middle, with spin–orbit coupling in the valence edge. It is the named face's, and the interface energy is the mean of that face's and the opposite one's. The interface energy is against the bulk semiconductor and the strained contact, whose strain energy is the learned potential's, at the chemical potentials given, which are in the middle of any range that is left free, and against the pure element for any added atoms. That with no reservoir has each cell at the potentials that favour it least, of those that the two crystals allow with the difference between the two mixed elements held as given. A relaxation has settled once its forces are under 0.12 eV/Å and the next step promises under 0.03 eV, or once they are under 0.35 eV/Å and two steps have gained under 0.03 eV.", "check_against_measurements": {"summary": "This method failed its comparison with measurements on such contacts. Against published electron barriers of 13 contacts on GaN and AlN, it was 1.16 eV off (root mean square), though studies of n-type and p-type layers differ by more than that among themselves. Within one study, the difference between two contacts was 1.00 eV off, which is worse than the 0.42 eV of predicting none. AlGaN₂, BN, most compounds and interface energies are unchecked. That comparison came before the search was made to favour stoichiometric faces, and a rerun of most of its cases was still worse than predicting none. The calculated gaps of GaN and AlN are 3.15 and 5.61 eV, against a measured 3.43 (Liu et al., MRS Proceedings) and 6.02 (Physical Review B 82, 075208, 2010). So these values are this method's, and aren't known to be a real contact's.", "properties": {}}, "notes": ["across this face the ordered alloy is a stack of pure planes, and each face is tried with only three of its four endings, so which parent compound's layer the contact meets, and a surplus of up to a plane, needn't be a preference", "on this polar face the barrier is rough, as the potential's slope in the semiconductor's middle is followed in a straight line to the face", "every interface is clean and at 0 K; the search lets the outer 3 to 4 Å of each crystal mix, which for a reactive metal can take up most or all of the contact, as that may be only 11 Å thick", "the search is short and can miss the lowest arrangement, and the barriers have no image lowering or band bending", "the k-mesh is shifted to leave out the zone's centre, so states at a band's very edge aren't sampled; a negative barrier means that the Fermi level lies in the band, and its size is rough", "VASP supplied the band edges' small steps from the k-mesh to the true extrema, and the spin–orbit shift", "the two mixed elements' chemical potentials differ as the energies of formation of AlN and GaN do, or as nearly as the contact allows", "in choosing the cells, any more or less N than a stoichiometric face has was priced at whichever end of the semiconductor's range of chemical potentials favours it least", "AlGaN₂ is an ordered crystal, which stands for the alloy with equal parts", "the search could add or remove outer atoms, so the element that meets the contact needn't be the one that usually ends this face"], "caution": "Some of these results are doubtful; see the notes after them.", "electron_barrier_eV": 0.93, "hole_barrier_eV": 3.25, "hse06_band_gap_eV": 4.18, "interface_energy_J_per_m2": 0.62, "interface_energy_with_no_reservoir_J_per_m2": 1.08, "values_are": "means over the cells", "cells_without_a_result": 0, "barrier_standard_error_eV": 0.7, "barrier_standard_error_is": "from these cells' scatter", "chemical_potentials_against_the_elements_eV": {"Al": -2.6, "Ga": -0.65, "N": -0.65, "La": -0.6, "C": -0.3}, "cells": [{"contact_face": "(101)", "contact_strains_percent": [5.2, -6.1], "area_angstrom2": 60.0, "formula": "C32Al28Ga33La20N62", "electron_barrier_eV": 1.63, "hole_barrier_eV": 2.56, "interface_energy_J_per_m2": 0.59, "rough_electron_barrier_at_the_opposite_face_eV": 1.61, "k_mesh": [4, 4, 1], "largest_force_eV_per_angstrom": 0.259, "relaxation_settled": false, "thickest_mixed_layer_angstrom": 0.0, "contact_atoms": 52, "contact_atoms_over_3.6_angstrom_from_the_semiconductors": 41, "structure_from_the_learned_potential": {"lattice_angstrom": [[-1.573, 8.172, 0.0], [-6.291, -5.448, 0.0], [-0.83, 2.111, 38.625]], "species": ["C", "C", "C", "C", "C", "C", "C", "C", "La", "La", "La", "La", "N", "N", "N", "N", "N", "N", "N", "Ga", "Ga", "Ga", "Ga", "Ga", "Ga", "Ga", "N", "N", "N", "N", "N", "N", "N", "Al", "Al", "Al", "Al", "Al", "Al", "Al", "N", "N", "N", "N", "N", "N", "N", "Ga", "Ga", "Ga", "Ga", "Ga", "Ga", "Ga", "N", "N", "N", "N", "N", "N", "N", "Al", "Al", "Al", "Al", "Al", "Al", "Al", "N", "N", "N", "N", "N", "N", "N", "Ga", "Ga", "Ga", "Ga", "Ga", "Ga", "Ga", "N", "N", "N", "N", "N", "N", "N", "Al", "Al", "Al", "Al", "Al", "Al", "Al", "N", "N", "N", "N", "N", "N", "N", "Ga", "Ga", "Ga", "Ga", "Ga", "Ga", "Ga", "Al", "Al", "Al", "N", "N", "N", "N", "N", "N", "N", "Al", "Al", "Al", "Al", "Ga", "Ga", "Ga", "Ga", "Ga", "N", "N", "N", "N", "N", "N", "La", "La", "La", "La", "C", "C", "C", "C", "C", "C", "C", "C", "La", "La", "La", "La", "C", "C", "C", "C", "C", "C", "C", "C", "La", "La", "La", "La", "C", "C", "C", "C", "C", "C", "C", "C", "La", "La", "La", "La"], "cartesian_positions_angstrom": [[-1.269, 3.755, -14.695], [-3.687, -3.036, -14.582], [-4.339, 1.047, -14.595], [-2.036, 7.711, -14.579], [-1.576, 2.718, -14.003], [-2.402, 6.709, -13.859], [-5.624, 4.159, -13.836], [-4.658, 0.071, -13.831], [-3.19, 4.519, -12.623], [-6.245, 1.993, -12.565], [-2.068, 0.673, -12.514], [-5.638, -1.91, -12.514], [-1.577, 2.714, -10.718], [-1.572, 8.15, -10.658], [-6.266, 0.001, -10.653], [-4.762, 2.733, -10.636], [-3.152, 5.416, -10.493], [-4.731, -2.689, -10.498], [-3.12, 0.019, -10.499], [-6.307, -3.665, -9.884], [-1.525, 4.524, -9.88], [-3.18, 1.872, -9.866], [-1.549, -0.939, -9.846], [-4.769, 4.531, -9.839], [-4.686, -0.853, -9.809], [-6.305, 1.791, -9.756], [-1.556, 4.532, -7.928], [-6.302, -3.643, -7.93], [-3.15, 1.834, -7.919], [-1.562, -0.912, -7.901], [-4.726, 4.531, -7.896], [-4.719, -0.896, -7.88], [-6.294, 1.812, -7.861], [-3.142, 5.44, -7.331], [-4.726, -2.726, -7.325], [-3.137, 0.009, -7.322], [-1.571, 2.723, -7.324], [-0.013, 0.005, -7.296], [-4.711, 2.731, -7.293], [-6.293, -0.014, -7.288], [-4.723, -2.724, -5.44], [-6.296, -0.001, -5.418], [-3.143, 0.004, -5.438], [-4.718, 2.723, -5.421], [-0.002, 0.004, -5.424], [-1.574, 2.724, -5.441], [-3.145, 5.445, -5.444], [-6.292, -3.627, -4.753], [-1.578, 4.538, -4.752], [-4.716, -0.908, -4.757], [-6.293, 1.817, -4.749], [-1.575, -0.911, -4.757], [-3.142, 1.816, -4.753], [-4.72, 4.544, -4.757], [-6.291, -3.632, -2.798], [-1.573, 4.54, -2.798], [-4.718, -0.908, -2.798], [-6.291, 1.816, -2.798], [-1.573, -0.908, -2.798], [-3.145, 1.816, -2.798], [-4.718, 4.54, -2.798], [-4.718, -2.724, -2.226], [-6.291, 0.0, -2.226], [-3.145, 0.0, -2.226], [-4.718, 2.724, -2.226], [0.0, 0.0, -2.226], [-1.573, 2.724, -2.226], [-3.145, 5.448, -2.226], [-4.718, -2.724, -0.334], [-6.291, 0.0, -0.334], [-3.145, 0.0, -0.334], [-4.718, 2.724, -0.334], [0.0, 0.0, -0.334], [-1.573, 2.724, -0.334], [-3.145, 5.448, -0.334], [-6.291, -3.632, 0.334], [-1.573, 4.54, 0.334], [-4.718, -0.908, 0.334], [-6.291, 1.816, 0.334], [-1.573, -0.908, 0.334], [-3.145, 1.816, 0.334], [-4.718, 4.54, 0.334], [-6.291, -3.632, 2.3], [-1.573, 4.54, 2.3], [-4.718, -0.908, 2.3], [-6.291, 1.816, 2.3], [-1.573, -0.908, 2.3], [-3.145, 1.816, 2.3], [-4.718, 4.54, 2.3], [-4.718, -2.724, 2.872], [-6.291, 0.0, 2.872], [-3.145, 0.0, 2.872], [-4.718, 2.724, 2.872], [0.0, 0.0, 2.872], [-1.573, 2.724, 2.872], [-3.145, 5.448, 2.872], [-4.721, -2.736, 4.782], [-6.299, 0.012, 4.788], [-3.138, -0.001, 4.77], [-4.727, 2.72, 4.798], [-0.001, 0.0, 4.78], [-1.568, 2.727, 4.765], [-3.145, 5.446, 4.781], [-6.303, -3.635, 5.431], [-1.576, 4.531, 5.425], [-4.719, -0.909, 5.376], [-6.309, 1.824, 5.439], [-1.566, -0.91, 5.413], [-3.131, 1.82, 5.389], [-4.712, 4.544, 5.419], [-3.15, -0.013, 7.864], [-4.675, 2.7, 7.882], [-6.276, -0.042, 7.907], [-1.576, -0.901, 7.393], [-6.312, -3.624, 7.398], [-4.714, -0.917, 7.344], [-4.695, 4.533, 7.44], [-3.118, 1.816, 7.373], [-6.318, 1.833, 7.503], [-1.566, 4.536, 7.405], [-4.746, -2.726, 7.907], [-3.099, 5.485, 7.972], [-1.557, 2.733, 8.032], [-0.1, 0.064, 8.073], [-4.543, -0.893, 10.467], [-6.367, 1.85, 9.963], [-3.044, 1.342, 10.194], [-4.681, 4.5, 10.051], [-1.537, 4.557, 10.543], [-4.662, -2.708, 9.769], [-3.123, 5.466, 9.882], [-0.089, 0.028, 9.981], [-1.614, 2.704, 9.932], [-6.218, -0.022, 9.82], [-4.643, 2.622, 9.892], [-6.131, -3.549, 11.48], [-1.842, -1.142, 11.753], [-3.06, 3.084, 12.602], [-6.023, 0.354, 12.719], [-4.502, 5.174, 13.442], [-7.747, 2.506, 13.419], [-6.884, -1.669, 13.764], [-3.672, 1.026, 13.821], [-4.841, 4.283, 14.302], [-1.674, 7.045, 14.295], [-1.018, 2.73, 14.386], [-4.068, 0.013, 14.514], [-1.7, 0.646, 15.682], [-4.866, -2.122, 15.613], [-2.408, 4.828, 15.724], [-5.548, 2.119, 15.79], [-2.408, -1.469, 17.087], [-5.561, -4.179, 17.097], [-3.171, 2.71, 17.093], [-6.33, -0.032, 17.078], [-2.766, -2.439, 17.836], [-5.895, -5.15, 17.858], [-3.507, 1.699, 17.808], [-6.655, -1.04, 17.798], [-1.11, 2.288, 19.171], [-4.259, -0.441, 19.154], [-1.9, 6.352, 19.201], [-5.048, 3.626, 19.211], [-1.85, 0.177, 20.534], [-5.003, -2.547, 20.531], [-2.642, 4.241, 20.558], [-5.779, 1.496, 20.559], [-2.204, -0.814, 21.265], [-5.337, -3.539, 21.272], [-2.984, 3.245, 21.29], [-6.12, 0.501, 21.293], [-6.868, -1.619, 22.651], [-3.711, 1.131, 22.651], [-7.633, 2.499, 22.605], [-4.506, 5.241, 22.595]]}, "structure_relaxed_in_r2scan": {"lattice_angstrom": [[-1.573, 8.172, 0.0], [-6.291, -5.448, 0.0], [-0.654, 2.078, 38.987]], "species": ["C", "C", "C", "C", "C", "C", "C", "C", "La", "La", "La", "La", "N", "N", "N", "N", "N", "N", "N", "Ga", "Ga", "Ga", "Ga", "Ga", "Ga", "Ga", "N", "N", "N", "N", "N", "N", "N", "Al", "Al", "Al", "Al", "Al", "Al", "Al", "N", "N", "N", "N", "N", "N", "N", "Ga", "Ga", "Ga", "Ga", "Ga", "Ga", "Ga", "N", "N", "N", "N", "N", "N", "N", "Al", "Al", "Al", "Al", "Al", "Al", "Al", "N", "N", "N", "N", "N", "N", "N", "Ga", "Ga", "Ga", "Ga", "Ga", "Ga", "Ga", "N", "N", "N", "N", "N", "N", "N", "Al", "Al", "Al", "Al", "Al", "Al", "Al", "N", "N", "N", "N", "N", "N", "N", "Ga", "Ga", "Ga", "Ga", "Ga", "Ga", "Ga", "Al", "Al", "Al", "N", "N", "N", "N", "N", "N", "N", "Al", "Al", "Al", "Al", "Ga", "Ga", "Ga", "Ga", "Ga", "N", "N", "N", "N", "N", "N", "La", "La", "La", "La", "C", "C", "C", "C", "C", "C", "C", "C", "La", "La", "La", "La", "C", "C", "C", "C", "C", "C", "C", "C", "La", "La", "La", "La", "C", "C", "C", "C", "C", "C", "C", "C", "La", "La", "La", "La"], "cartesian_positions_angstrom": [[-1.319, 3.918, -14.665], [-3.746, -2.883, -14.575], [-4.402, 1.193, -14.576], [-2.106, 7.912, -14.582], [-1.633, 2.869, -13.967], [-2.466, 6.877, -13.882], [-5.679, 4.273, -13.862], [-4.75, 0.194, -13.842], [-3.25, 4.727, -12.696], [-6.297, 2.14, -12.61], [-2.19, 0.811, -12.576], [-5.684, -1.808, -12.543], [-1.572, 2.707, -10.664], [-1.56, 8.152, -10.61], [-6.27, -0.001, -10.614], [-4.758, 2.721, -10.595], [-3.152, 5.418, -10.462], [-4.724, -2.684, -10.507], [-3.12, 0.028, -10.485], [-6.298, -3.659, -9.892], [-1.533, 4.517, -9.884], [-3.176, 1.873, -9.85], [-1.548, -0.925, -9.866], [-4.77, 4.524, -9.85], [-4.682, -0.857, -9.815], [-6.298, 1.779, -9.772], [-1.558, 4.531, -7.906], [-6.298, -3.638, -7.91], [-3.148, 1.834, -7.89], [-1.563, -0.909, -7.89], [-4.729, 4.532, -7.883], [-4.718, -0.896, -7.867], [-6.293, 1.811, -7.857], [-3.143, 5.442, -7.339], [-4.725, -2.725, -7.326], [-3.134, 0.006, -7.323], [-1.568, 2.724, -7.321], [-0.011, 0.006, -7.307], [-4.714, 2.731, -7.297], [-6.294, -0.012, -7.295], [-4.721, -2.723, -5.428], [-6.295, -0.001, -5.41], [-3.142, 0.002, -5.426], [-4.718, 2.723, -5.411], [0.0, 0.003, -5.417], [-1.572, 2.724, -5.426], [-3.144, 5.445, -5.435], [-6.291, -3.629, -4.758], [-1.578, 4.538, -4.758], [-4.715, -0.908, -4.762], [-6.293, 1.817, -4.755], [-1.573, -0.912, -4.764], [-3.142, 1.815, -4.758], [-4.718, 4.544, -4.763], [-6.291, -3.632, -2.798], [-1.573, 4.54, -2.798], [-4.718, -0.908, -2.798], [-6.291, 1.816, -2.798], [-1.573, -0.908, -2.798], [-3.145, 1.816, -2.798], [-4.718, 4.54, -2.798], [-4.718, -2.724, -2.226], [-6.291, 0.0, -2.226], [-3.145, 0.0, -2.226], [-4.718, 2.724, -2.226], [0.0, 0.0, -2.226], [-1.573, 2.724, -2.226], [-3.145, 5.448, -2.226], [-4.718, -2.724, -0.334], [-6.291, 0.0, -0.334], [-3.145, 0.0, -0.334], [-4.718, 2.724, -0.334], [0.0, 0.0, -0.334], [-1.573, 2.724, -0.334], [-3.145, 5.448, -0.334], [-6.291, -3.632, 0.334], [-1.573, 4.54, 0.334], [-4.718, -0.908, 0.334], [-6.291, 1.816, 0.334], [-1.573, -0.908, 0.334], [-3.145, 1.816, 0.334], [-4.718, 4.54, 0.334], [-6.291, -3.632, 2.3], [-1.573, 4.54, 2.3], [-4.718, -0.908, 2.3], [-6.291, 1.816, 2.3], [-1.573, -0.908, 2.3], [-3.145, 1.816, 2.3], [-4.718, 4.54, 2.3], [-4.718, -2.724, 2.872], [-6.291, 0.0, 2.872], [-3.145, 0.0, 2.872], [-4.718, 2.724, 2.872], [0.0, 0.0, 2.872], [-1.573, 2.724, 2.872], [-3.145, 5.448, 2.872], [-4.723, -2.737, 4.764], [-6.302, 0.01, 4.777], [-3.142, -0.003, 4.759], [-4.727, 2.716, 4.774], [-0.002, -0.001, 4.774], [-1.566, 2.729, 4.756], [-3.14, 5.454, 4.762], [-6.302, -3.636, 5.447], [-1.583, 4.533, 5.44], [-4.721, -0.914, 5.392], [-6.306, 1.824, 5.452], [-1.571, -0.91, 5.437], [-3.133, 1.818, 5.402], [-4.708, 4.543, 5.419], [-3.162, -0.001, 7.9], [-4.666, 2.737, 7.916], [-6.284, -0.048, 7.923], [-1.591, -0.905, 7.403], [-6.309, -3.63, 7.402], [-4.717, -0.92, 7.341], [-4.7, 4.534, 7.364], [-3.124, 1.816, 7.353], [-6.315, 1.829, 7.466], [-1.579, 4.536, 7.4], [-4.71, -2.746, 7.942], [-3.149, 5.46, 8.025], [-1.57, 2.729, 8.039], [-0.092, 0.043, 8.078], [-4.516, -0.887, 10.447], [-6.316, 1.835, 9.977], [-3.101, 1.396, 10.307], [-4.679, 4.461, 10.564], [-1.552, 4.573, 10.574], [-4.597, -2.698, 9.769], [-3.133, 5.454, 9.878], [-0.052, 0.0, 9.989], [-1.628, 2.689, 9.931], [-6.209, -0.043, 9.834], [-4.618, 2.614, 9.831], [-6.125, -3.554, 11.361], [-1.819, -1.249, 11.771], [-3.014, 3.227, 12.898], [-5.875, 0.4, 12.872], [-4.213, 5.38, 14.029], [-7.765, 2.464, 13.53], [-6.779, -1.555, 14.076], [-3.715, 1.245, 14.212], [-4.592, 4.454, 14.818], [-1.429, 7.201, 14.583], [-0.918, 2.886, 14.736], [-4.061, 0.174, 14.846], [-1.654, 0.758, 15.979], [-4.744, -1.967, 16.002], [-2.275, 4.951, 16.204], [-5.44, 2.232, 16.213], [-2.287, -1.313, 17.454], [-5.483, -4.048, 17.434], [-3.028, 2.84, 17.481], [-6.191, 0.107, 17.494], [-2.639, -2.299, 18.195], [-5.806, -5.023, 18.198], [-3.394, 1.812, 18.174], [-6.539, -0.92, 18.19], [-1.006, 2.418, 19.498], [-4.149, -0.3, 19.49], [-1.772, 6.486, 19.573], [-4.917, 3.765, 19.561], [-1.728, 0.3, 20.922], [-4.88, -2.422, 20.907], [-2.526, 4.37, 20.936], [-5.664, 1.641, 20.934], [-2.089, -0.692, 21.648], [-5.213, -3.42, 21.642], [-2.875, 3.367, 21.656], [-6.012, 0.635, 21.651], [-6.762, -1.482, 23.062], [-3.611, 1.254, 23.055], [-7.531, 2.627, 23.04], [-4.388, 5.357, 23.035]]}}, {"contact_face": "(110)", "contact_strains_percent": [-2.6, -4.3], "area_angstrom2": 34.3, "formula": "C17Al16Ga20La10N38", "electron_barrier_eV": 0.23, "hole_barrier_eV": 3.95, "interface_energy_J_per_m2": 0.65, "rough_electron_barrier_at_the_opposite_face_eV": 2.24, "k_mesh": [6, 4, 1], "largest_force_eV_per_angstrom": 0.322, "relaxation_settled": true, "thickest_mixed_layer_angstrom": 1.5, "contact_atoms": 27, "contact_atoms_over_3.6_angstrom_from_the_semiconductors": 12, "structure_from_the_learned_potential": {"lattice_angstrom": [[0.0, 5.448, 0.0], [-6.291, 0.0, 0.0], [-2.62, -1.18, 37.423]], "species": ["C", "C", "C", "La", "La", "C", "C", "N", "C", "C", "La", "La", "N", "N", "N", "N", "Ga", "Ga", "Ga", "Ga", "N", "N", "N", "N", "Al", "Al", "Al", "Al", "N", "N", "N", "N", "Ga", "Ga", "Ga", "Ga", "N", "N", "N", "N", "Al", "Al", "Al", "Al", "N", "N", "N", "N", "Ga", "Ga", "Ga", "Ga", "N", "N", "N", "N", "Al", "Al", "Al", "Al", "N", "N", "N", "N", "Ga", "Ga", "Ga", "Ga", "Al", "N", "N", "N", "N", "Al", "Al", "Al", "Ga", "N", "N", "N", "Ga", "Ga", "N", "Ga", "C", "C", "La", "N", "La", "La", "La", "C", "C", "C", "C", "La", "La", "C", "C", "C", "C"], "cartesian_positions_angstrom": [[-3.792, 3.216, -16.556], [-1.374, 0.41, -16.449], [-0.135, 0.568, -16.298], [-3.899, 0.487, -16.097], [-0.734, 3.225, -16.066], [-4.373, 3.318, -15.361], [-5.093, 3.448, -14.28], [-1.61, 2.445, -13.948], [-2.519, 1.57, -13.762], [-3.488, 0.778, -13.517], [-6.007, 1.497, -12.602], [-3.136, 3.88, -12.375], [-4.737, 2.716, -10.682], [-1.553, 2.728, -10.624], [-6.286, 0.07, -10.555], [-3.144, 5.364, -10.476], [-3.136, 1.761, -9.938], [-4.772, 4.544, -9.846], [-1.514, 4.546, -9.841], [-0.024, 1.858, -9.758], [-3.148, 1.821, -7.938], [-4.732, 4.528, -7.895], [-1.557, 4.536, -7.886], [0.002, 1.824, -7.852], [-3.146, 0.002, -7.352], [-1.59, 2.728, -7.31], [-4.702, 2.724, -7.308], [0.001, 5.439, -7.296], [-3.147, 5.45, -5.449], [-4.714, 2.724, -5.423], [0.0, 0.001, -5.416], [-1.579, 2.723, -5.425], [-4.714, 4.542, -4.76], [-6.292, 1.82, -4.758], [-1.579, 4.542, -4.761], [-3.146, 1.81, -4.757], [-4.718, 4.54, -2.798], [-6.291, 1.816, -2.798], [-1.573, 4.54, -2.798], [-3.145, 1.816, -2.798], [-3.145, 5.448, -2.226], [-4.718, 2.724, -2.226], [0.0, 0.0, -2.226], [-1.573, 2.724, -2.226], [-3.145, 5.448, -0.334], [-4.718, 2.724, -0.334], [0.0, 0.0, -0.334], [-1.573, 2.724, -0.334], [-4.718, 4.54, 0.334], [-6.291, 1.816, 0.334], [-1.573, 4.54, 0.334], [-3.145, 1.816, 0.334], [-4.718, 4.54, 2.3], [-6.291, 1.816, 2.3], [-1.573, 4.54, 2.3], [-3.145, 1.816, 2.3], [-3.145, 5.448, 2.872], [-4.718, 2.724, 2.872], [0.0, 0.0, 2.872], [-1.573, 2.724, 2.872], [-3.148, 5.452, 4.76], [-4.716, 2.721, 4.793], [-0.004, 0.006, 4.81], [-1.574, 2.722, 4.793], [-4.7, 4.544, 5.4], [-6.29, 1.83, 5.41], [-1.598, 4.543, 5.402], [-3.144, 1.8, 5.415], [-4.637, 2.763, 7.928], [-4.681, 4.546, 7.377], [-1.621, 4.542, 7.381], [-3.139, 1.792, 7.4], [-6.285, 1.839, 7.515], [-0.007, 5.373, 7.824], [-1.641, 2.758, 7.94], [-3.154, 0.013, 8.046], [-6.263, 1.782, 9.79], [-6.313, 5.376, 9.687], [-1.604, 2.726, 9.884], [-3.176, -0.002, 10.015], [-1.513, 4.563, 10.571], [-4.851, 4.544, 10.588], [-4.649, 2.736, 9.873], [-3.147, 1.846, 10.776], [-0.771, 4.707, 12.528], [-5.685, 4.683, 12.541], [-0.468, 2.016, 12.82], [-2.921, 1.939, 12.721], [-3.226, 4.862, 13.042], [-3.27, 2.058, 15.411], [-6.372, 4.751, 15.313], [-5.772, 2.03, 15.444], [-0.768, 2.035, 15.429], [-2.585, 4.768, 15.658], [-3.874, 4.776, 15.641], [-6.419, 2.032, 18.324], [-3.296, 4.769, 18.303], [-3.904, 2.045, 18.348], [-0.78, 4.76, 18.373], [-2.64, 2.043, 18.339], [-5.814, 4.76, 18.246]]}, "structure_relaxed_in_r2scan": {"lattice_angstrom": [[0.0, 5.448, 0.0], [-6.291, 0.0, 0.0], [-2.866, -1.284, 37.523]], "species": ["C", "C", "C", "La", "La", "C", "C", "N", "C", "C", "La", "La", "N", "N", "N", "N", "Ga", "Ga", "Ga", "Ga", "N", "N", "N", "N", "Al", "Al", "Al", "Al", "N", "N", "N", "N", "Ga", "Ga", "Ga", "Ga", "N", "N", "N", "N", "Al", "Al", "Al", "Al", "N", "N", "N", "N", "Ga", "Ga", "Ga", "Ga", "N", "N", "N", "N", "Al", "Al", "Al", "Al", "N", "N", "N", "N", "Ga", "Ga", "Ga", "Ga", "Al", "N", "N", "N", "N", "Al", "Al", "Al", "Ga", "N", "N", "N", "Ga", "Ga", "N", "Ga", "C", "C", "La", "N", "La", "La", "La", "C", "C", "C", "C", "La", "La", "C", "C", "C", "C"], "cartesian_positions_angstrom": [[-3.522, 3.323, -16.379], [-1.346, 0.533, -16.474], [-0.108, 0.624, -16.318], [-3.865, 0.577, -16.11], [-0.744, 3.305, -16.055], [-4.285, 3.383, -15.294], [-5.104, 3.462, -14.264], [-1.542, 2.431, -13.865], [-2.439, 1.549, -13.71], [-3.434, 0.772, -13.499], [-5.92, 1.477, -12.631], [-3.123, 3.874, -12.396], [-4.733, 2.719, -10.643], [-1.561, 2.736, -10.573], [-6.287, 0.064, -10.545], [-3.148, 5.378, -10.456], [-3.136, 1.768, -9.932], [-4.771, 4.546, -9.85], [-1.518, 4.553, -9.841], [-0.028, 1.855, -9.773], [-3.151, 1.82, -7.914], [-4.733, 4.528, -7.877], [-1.56, 4.538, -7.865], [0.002, 1.82, -7.846], [-3.148, 0.002, -7.354], [-1.589, 2.727, -7.318], [-4.706, 2.723, -7.312], [0.0, 5.44, -7.301], [-3.147, 5.449, -5.435], [-4.715, 2.724, -5.412], [0.001, 0.002, -5.405], [-1.578, 2.723, -5.415], [-4.714, 4.542, -4.768], [-6.292, 1.82, -4.766], [-1.578, 4.542, -4.772], [-3.146, 1.811, -4.767], [-4.718, 4.54, -2.798], [-6.291, 1.816, -2.798], [-1.573, 4.54, -2.798], [-3.145, 1.816, -2.798], [-3.145, 5.448, -2.226], [-4.718, 2.724, -2.226], [0.0, 0.0, -2.226], [-1.573, 2.724, -2.226], [-3.145, 5.448, -0.334], [-4.718, 2.724, -0.334], [0.0, 0.0, -0.334], [-1.573, 2.724, -0.334], [-4.718, 4.54, 0.334], [-6.291, 1.816, 0.334], [-1.573, 4.54, 0.334], [-3.145, 1.816, 0.334], [-4.718, 4.54, 2.3], [-6.291, 1.816, 2.3], [-1.573, 4.54, 2.3], [-3.145, 1.816, 2.3], [-3.145, 5.448, 2.872], [-4.718, 2.724, 2.872], [0.0, 0.0, 2.872], [-1.573, 2.724, 2.872], [-3.144, 5.452, 4.756], [-4.712, 2.721, 4.775], [-0.001, 0.003, 4.792], [-1.573, 2.723, 4.775], [-4.699, 4.541, 5.416], [-6.288, 1.831, 5.428], [-1.592, 4.539, 5.423], [-3.141, 1.804, 5.432], [-4.661, 2.748, 7.958], [-4.688, 4.542, 7.375], [-1.609, 4.538, 7.387], [-3.138, 1.798, 7.4], [-6.284, 1.839, 7.432], [-0.002, 5.408, 7.858], [-1.613, 2.741, 7.975], [-3.153, 0.012, 8.07], [-6.263, 1.784, 10.033], [-6.303, 5.404, 9.701], [-1.595, 2.729, 9.893], [-3.176, 0.007, 10.009], [-1.511, 4.578, 10.596], [-4.851, 4.546, 10.623], [-4.657, 2.736, 9.87], [-3.151, 1.85, 10.822], [-0.784, 4.74, 12.539], [-5.708, 4.682, 12.612], [-0.595, 2.069, 13.079], [-2.981, 1.956, 12.745], [-3.25, 4.852, 13.09], [-3.319, 2.04, 15.648], [-6.357, 4.742, 15.458], [-5.802, 1.989, 15.658], [-0.807, 2.02, 15.643], [-2.582, 4.759, 15.662], [-3.866, 4.755, 15.724], [-6.486, 2.024, 18.426], [-3.377, 4.747, 18.403], [-3.977, 2.017, 18.595], [-0.853, 4.752, 18.51], [-2.706, 2.021, 18.616], [-5.891, 4.745, 18.337]]}}], "notes_on_the_results": {"notes": ["the relaxation of cell 1 stopped before it had settled, so those values aren't a fully relaxed interface's", "the search could add or remove atoms at the chemical potentials given, as if from a reservoir, and the interface energy includes what that gained; had the two crystals been their only source, with pure elements left over or the alloy's proportions shifted, the same cells would give 1.08 J/m², or less if those elements reacted in turn"]}, "run_times": ["structure search with the learned potential PET-MAD, 5 runs (101 to 198 atoms): 580 to 820 s each on 16 vCPUs (AMD EPYC, Intel Xeon).", "r²SCAN relaxation in our DFT code, 2 runs (101 to 175 atoms): 174 to 442 s each on 16 vCPUs (AMD EPYC).", "r²SCAN single point in our DFT code (175 atoms): 787 s on 16 vCPUs (AMD EPYC).", "r²SCAN single point in our DFT code (101 atoms): 53 s on 16 vCPUs (AMD EPYC)."]}